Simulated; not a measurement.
{"formula": "K3AsS3", "space_group": "P2_13", "property": "piezoelectric response", "method": {"name": "r²SCAN+rVV10, from the Berry phases and stresses of strained cells, the Born charges and the vibrations at Γ, at 0 K, with the response to a field in r²SCAN", "program": "dft", "known_error": "In our tests of r²SCAN on three crystals like wurtzite, d₃₃ was 2 to 20% from the measured one, and a soft crystal's coefficients, or those whose electrons' and atoms' parts largely cancel, can be much further off."}, "notes": ["The coefficients are the independent ones of one domain, in Voigt's notation, with x along a and y in the plane of a and b. e is for a held strain, and d for a free crystal. Both change sign in the inverted crystal.", "The remaining notes are on the crystal's structure and ground state.", "The gap in r²SCAN+rVV10 is typically 20 to 30% too narrow, by our tests."], "caution": "Some of these results are doubtful; see the notes after them.", "values": {"largest_longitudinal_e_C_per_m2": 0.01, "largest_longitudinal_d_pC_per_N": 0.7, "largest_shear_d_pC_per_N": 1.3, "size_of_hydrostatic_d_pC_per_N": 0.0, "largest_longitudinal_g_mV_m_per_N": 10.5, "largest_thickness_coupling_k2_percent": 0.0, "largest_shear_thickness_coupling_k2_percent": 0.0, "largest_clamped_film_e31f_C_per_m2": 0.01, "largest_harvesting_figure_GPa": 0.0, "e_C_per_m2": {"e14": 0.01}, "d_pC_per_N": {"d14": 1.3}, "elastic_constants_GPa": {"C11": 33.6, "C12": 12.9, "C44": 10.1}}, "structure": {"cell": {"a": 9.294}, "sites": [["K", "4a", 0.0742, 0.0742, 0.0742], ["K", "4a", 0.3116, 0.3116, 0.3116], ["K", "4a", 0.8148, 0.8148, 0.8148], ["As", "4a", 0.5248, 0.5248, 0.5248], ["S", "12b", 0.0064, 0.2073, 0.4029]], "relaxed_in": "r²SCAN+rVV10", "starting_structure": "a calculated one from the Materials Project"}, "ground_state": {"method": "r²SCAN+rVV10", "program": "dft", "energy_above_hull_meV_per_atom": 0, "magnetic_order": "none"}, "notes_on_the_results": {"notes": ["The longitudinal e is largest in size along [111], at +0.01 C/m². Of that, −0.01 comes from the electrons with the atoms held, and +0.02 from the atoms' shifts.", "A plate's most nearly longitudinal thickness vibration has a coupling k² of under 0.1%, however the plate is cut. A shear thickness vibration's k² is under 0.1% in any cut.", "In a film that its substrate holds in the plane, the transverse coefficient e₃₁,f, which is the charge on its faces for a stretch in the plane, is up to 0.01 C/m² in size, with the film's normal along (x, y, z) = (0.43, 0.43, 0.79). The harvesting figure e₃₁,f²/ε is under 0.1 GPa.", "In size, the largest longitudinal d is 0.7 pC/N, along [111]. The largest voltage coefficient g of a plate with electrodes on its faces, which is d over the free crystal's permittivity, both along its normal, is 10.5 mV m/N, along [111]. The largest shear coefficient of any cut is 1.3 pC/N in size, with the field along [001], and the shear in the plane normal to the field. The crystal isn't polar, so an equal pressure on all sides gives no polarisation.", "No total e here reaches 0.1 C/m², and two programs' values can differ by 0.02 C/m², so e and the figures that follow from it are rough."]}, "run_times": {"this_property": ["r²SCAN+rVV10 finite-difference Γ-point phonons with their ground state (28 atoms, 3×3×3 k-mesh): 1.7 min on 16 vCPUs (AMD EPYC).", "r²SCAN DFPT permittivity and Born charges with their ground state (28 atoms, 3×3×3 k-mesh, further k-points of its own for the field's response): 25 s on 16 vCPUs (AMD EPYC).", "r²SCAN+rVV10 single point with Berry-phase polarisation (28 atoms, 3×3×3 k-mesh): 14 s on 4 vCPUs (AMD EPYC).", "r²SCAN+rVV10 single point with Berry-phase polarisation, 2 runs (28 atoms, 3×3×3 k-mesh): 14 to 16 s each on 16 vCPUs (AMD EPYC).", "Together these used 43 vCPU-minutes."]}}